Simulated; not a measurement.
{"material": "amorphous B₃₆Ge₃₄Si₃₀ oxide", "family": "silicate glasses and oxynitrides", "design": {"base": "Si", "second": "B", "second_percent": 36, "third": "Ge", "third_percent": 34, "fourth": null, "fourth_percent": 0, "nitrogen": 0}, "nominal_atomic_percent": {"B": 12.77, "Ge": 12.06, "O": 64.54, "Si": 10.64}, "method": "One cell of this glass, which learned potentials quenched from the melt and DFT then relaxed. One cell's values scatter about the glass's. Springs kept the hot anions from pairing. So fast a quench leaves more disorder than a real glass has, and the composition may really crystallise or unmix. VASP then calculated the cells in r²SCAN+rVV10 at one k-point, without spin. A learned potential proposes how the ions follow a strain or a field, and directions in which it slides are pinned. That can leave one cell's modulus a fifth too high. The moduli are Voigt's averages, an upper bound. Neighbours are counted within 1.32 times the cation's usual distance to its three nearest anions, and their means are over the cations. The mean bond length averages each kind of bond's median. The formation energy is from the elements' crystals and molecules, with no correction. The electrons' responses are plain r²SCAN's. The spectrum is of independent electrons on a finer mesh, with the empty bands raised by HSE06's shift. Tauc's line is fitted where α is 30,000 to 200,000 per cm, and no gap is given where it ends well below the cells' lowest transitions. The index is at 633 nm, from ε∞ in a finite field, with that spectrum's dispersion.", "check_against_measurements": {"summary": "Against measurements on dense films and bulk glasses of oxides and oxynitrides, this method's mean error, and its root-mean-square error in a change, were: density 1% low and 5% (45 cases); Young's modulus 18% low and 21% (29 cases); index 1% high and 3% (34 cases); dielectric constant κ 3% low and 37% (76 cases); Tauc gap 13% low and 23% (31 cases, and 1 with no value). Over amorphous materials of all sorts, they were 1% high and 2% for 50 bond lengths, and 1% high and 13% for 53 coordination numbers. No formation energy or thermal conductivity was compared.", "properties": {"density": {"bar": "met", "least_change_taken_as_resolved": "12%"}, "Young's modulus": {"bar": "missed, with an error in a change of 21% (23% among films), against a bar of 11% and 64% for predicting no change", "least_change_taken_as_resolved": "26%"}, "refractive index": {"bar": "missed, with an error in a change of 4.1% among films, against a bar of 3.5% and 19% for predicting no change", "least_change_taken_as_resolved": "7%"}, "dielectric constant κ": {"bar": "missed, with an error in a change of 37% (45% among films), against a bar of 15% and 90% for predicting no change", "least_change_taken_as_resolved": "57%"}, "Tauc gap": {"bar": "missed, with an error in a change of 23%, against a bar of 9% and 39% for predicting no change", "least_change_taken_as_resolved": "26%"}, "mean bond length": {"bar": "missed, with an error in a change of 2.7% among films, against a bar of 2% and 22% for predicting no change", "least_change_taken_as_resolved": "4%"}, "mean coordination number": {"bar": "missed, with an error in a change of 13% (15% among films), against a bar of 10% and 69% for predicting no change", "least_change_taken_as_resolved": "17%"}}}, "atoms_in_the_cell": {"B": 12, "Ge": 12, "O": 64, "Si": 11}, "density_g_per_cm3": 2.606, "youngs_modulus_gpa": 39.824, "mean_coordination": 3.657, "mean_bond_length_angstrom": 1.599, "formation_energy_ev_per_atom": -2.358, "bulk_modulus_gpa": 28.172, "shear_modulus_gpa": 15.748, "failures": [], "structure_from_the_learned_potential": {"cubic_cell_side_angstrom": 11.416, "positions_angstrom": {"B": [[10.995, 9.13, 1.847], [9.743, 5.609, 4.163], [10.528, 5.38, 8.462], [8.827, 4.41, 7.325], [7.82, 9.942, 4.052], [11.286, 9.211, 9.604], [8.843, 8.322, 9.746], [1.544, 10.138, 5.453], [3.081, 0.164, 6.623], [8.655, 4.983, 1.002], [4.046, 1.426, 4.949], [11.397, 0.634, 4.636]], "Ge": [[6.061, 5.324, 11.237], [0.966, 4.595, 4.22], [9.253, 1.95, 6.322], [1.038, 3.548, 7.48], [6.225, 7.663, 9.105], [5.005, 7.554, 5.902], [4.982, 1.056, 2.617], [1.398, 7.35, 0.748], [1.876, 7.356, 5.348], [3.102, 1.621, 8.892], [7.403, 5.867, 5.483], [4.454, 7.857, 0.343]], "O": [[0.004, 7.1, 11.112], [1.219, 3.812, 5.769], [9.385, 4.617, 8.559], [5.263, 0.992, 5.44], [3.926, 1.957, 3.696], [10.071, 2.673, 10.254], [4.882, 8.437, 1.925], [2.939, 3.423, 0.553], [6.986, 9.51, 3.068], [10.77, 10.421, 2.198], [5.634, 3.671, 0.05], [3.684, 0.388, 7.813], [1.406, 8.949, 4.798], [9.036, 9.344, 4.233], [8.406, 5.236, 4.194], [2.768, 8.111, 0.007], [5.015, 8.767, 4.631], [5.35, 8.511, 10.397], [9.71, 5.83, 1.25], [9.577, 3.676, 6.43], [1.739, 6.167, 4.099], [7.464, 10.936, 4.922], [7.651, 4.995, 6.979], [6.612, 1.357, 3.211], [5.572, 7.941, 7.507], [4.691, 6.145, 0.493], [4.664, 1.434, 0.986], [0.647, 9.787, 10.586], [10.218, 8.627, 6.469], [5.703, 6.062, 5.239], [2.598, 3.114, 8.119], [1.014, 0.432, 0.753], [10.892, 0.374, 9.798], [8.917, 3.664, 0.895], [2.938, 1.186, 5.697], [10.662, 4.658, 3.871], [0.38, 4.879, 8.413], [0.768, 6.888, 6.597], [1.666, 3.715, 2.894], [10.127, 6.899, 4.469], [7.764, 8.498, 8.943], [9.901, 8.45, 1.399], [0.105, 2.14, 7.932], [6.301, 5.96, 9.602], [0.568, 11.081, 5.374], [0.273, 3.617, 0.65], [10.293, 6.717, 8.307], [10.203, 1.507, 1.331], [9.92, 9.161, 9.672], [2.606, 10.341, 6.3], [0.516, 8.777, 8.478], [4.318, 2.174, 9.959], [3.355, 7.183, 6.21], [7.916, 7.529, 5.753], [1.822, 5.735, 1.23], [4.618, 10.794, 2.957], [7.65, 1.994, 5.655], [0.437, 0.98, 3.384], [2.039, 0.671, 9.864], [7.43, 5.548, 0.863], [0.817, 8.522, 1.941], [10.299, 1.292, 5.121], [8.808, 7.336, 10.699], [9.14, 1.359, 7.987]], "Si": [[9.951, 7.184, 0.411], [10.38, 1.682, 9.012], [11.176, 7.782, 7.459], [6.762, 0.975, 4.796], [4.326, 2.726, 0.058], [1.673, 4.125, 1.314], [11.318, 0.493, 1.938], [0.826, 11.398, 10.619], [9.333, 8.118, 5.221], [5.361, 9.362, 3.147], [10.259, 2.868, 0.446]]}}, "structure_relaxed_by_dft": {"cubic_cell_side_angstrom": 11.415, "positions_angstrom": {"B": [[10.991, 9.137, 1.865], [9.748, 5.604, 4.15], [10.52, 5.37, 8.478], [8.811, 4.429, 7.34], [7.831, 9.938, 4.047], [11.301, 9.206, 9.608], [8.851, 8.321, 9.741], [1.526, 10.124, 5.454], [3.069, 0.144, 6.634], [8.645, 4.991, 1.019], [4.034, 1.408, 4.943], [11.4, 0.646, 4.642]], "Ge": [[6.061, 5.319, 11.243], [0.97, 4.586, 4.201], [9.253, 1.974, 6.317], [1.028, 3.545, 7.47], [6.239, 7.658, 9.109], [5.003, 7.562, 5.903], [4.975, 1.052, 2.602], [1.39, 7.356, 0.752], [1.872, 7.342, 5.345], [3.104, 1.633, 8.886], [7.408, 5.88, 5.47], [4.451, 7.849, 0.346]], "O": [[11.408, 7.11, 11.113], [1.209, 3.803, 5.755], [9.368, 4.617, 8.581], [5.263, 0.991, 5.43], [3.895, 1.922, 3.682], [10.092, 2.661, 10.252], [4.872, 8.403, 1.943], [2.936, 3.428, 0.529], [6.99, 9.468, 3.083], [10.774, 10.433, 2.208], [5.638, 3.665, 0.073], [3.665, 0.371, 7.829], [1.387, 8.932, 4.796], [9.057, 9.352, 4.237], [8.407, 5.234, 4.181], [2.763, 8.117, 0.01], [4.995, 8.79, 4.642], [5.367, 8.504, 10.409], [9.696, 5.845, 1.279], [9.572, 3.701, 6.439], [1.744, 6.161, 4.084], [7.474, 10.953, 4.893], [7.644, 5.027, 6.982], [6.601, 1.382, 3.2], [5.569, 7.93, 7.515], [4.675, 6.132, 0.486], [4.646, 1.425, 0.97], [0.664, 9.789, 10.588], [10.241, 8.62, 6.472], [5.709, 6.085, 5.216], [2.597, 3.12, 8.102], [1.01, 0.439, 0.755], [10.895, 0.36, 9.781], [8.92, 3.676, 0.878], [2.932, 1.164, 5.702], [10.667, 4.651, 3.845], [0.373, 4.862, 8.426], [0.772, 6.857, 6.598], [1.684, 3.703, 2.882], [10.137, 6.891, 4.473], [7.772, 8.502, 8.935], [9.896, 8.459, 1.412], [0.101, 2.127, 7.915], [6.318, 5.95, 9.605], [0.549, 11.069, 5.368], [0.277, 3.623, 0.641], [10.293, 6.708, 8.309], [10.206, 1.519, 1.345], [9.934, 9.153, 9.677], [2.589, 10.321, 6.304], [0.532, 8.755, 8.486], [4.326, 2.195, 9.942], [3.354, 7.17, 6.207], [7.932, 7.539, 5.749], [1.812, 5.741, 1.237], [4.638, 10.782, 2.932], [7.653, 2.012, 5.637], [0.451, 0.99, 3.39], [2.032, 0.709, 9.876], [7.413, 5.554, 0.894], [0.815, 8.522, 1.954], [10.315, 1.332, 5.122], [8.805, 7.336, 10.701], [9.128, 1.381, 7.983]], "Si": [[9.938, 7.189, 0.425], [10.378, 1.673, 9.006], [11.189, 7.764, 7.463], [6.762, 0.989, 4.784], [4.326, 2.727, 0.05], [1.679, 4.126, 1.304], [11.324, 0.505, 1.948], [0.829, 11.402, 10.619], [9.355, 8.123, 5.219], [5.362, 9.347, 3.148], [10.261, 2.872, 0.444]]}}, "run_times": ["melt and quench on the learned potential PET-MAD-S 1.6 (with VASP's single points, to correct its pressure), 6 runs (96 to 104 atoms): 3,520 to 12,433 s each on 4 vCPUs (Intel Xeon).", "r²SCAN+rVV10 relaxation in VASP, 6 runs (96 to 104 atoms): 685 to 949 s each on 16 vCPUs (AMD EPYC).", "r²SCAN response to a field in VASP, 4 runs (96 to 101 atoms): 1,964 to 2,367 s each on 16 vCPUs (AMD EPYC).", "r²SCAN response to a field in VASP (again, by damped steps, as the Born charges had missed their sum rule), 2 runs (99 to 101 atoms): 1,619 to 2,868 s each on 16 vCPUs (AMD EPYC, Intel Xeon).", "r²SCAN+rVV10 force constants in VASP, 4 runs (96 to 101 atoms): 985 to 2,125 s each on 16 vCPUs (AMD EPYC, Intel Xeon).", "r²SCAN+rVV10 elastic constants in VASP, 6 runs (96 to 104 atoms): 1,747 to 3,915 s each on 16 vCPUs (AMD EPYC).", "HSE06 levels in VASP, 4 runs (96 to 101 atoms): 226 to 349 s each on 16 vCPUs (AMD EPYC).", "r²SCAN optical spectrum in VASP, 4 runs (96 to 101 atoms): 494 to 991 s each on 16 vCPUs (AMD EPYC)."]}